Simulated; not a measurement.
{"series": "Core levels after a step on α-cristobalite SiO₂(101) with 4.9 single silanols per nm²: first Zr(NMe₂)₄ binds at O–H and loses NMe₂ as HNMe₂; and in this step HY replaces the grafted group's NMe₂ with Y, releasing HNMe₂", "what_changes": "the molecule HY", "about": "These values are gathered from the members' own records, and the series may have further members that aren't given here. A pair of members is compared in the methods that have both. The methods disagree on it if two put it in opposite orders, each by more than any stated margin, and it's otherwise too close to tell if one is within that margin. Signs are counted likewise. A percentage is null where the mean size is within the margin. Agreement between methods doesn't show that they're right.", "quantities": [{"quantity": "Zr 3d5/2 binding energy from the clean face's vacuum level, in eV", "methods_and_checks": ["Plane-wave PAW DFT in VASP 6.6.1, as the difference of total energies with and without a core hole, corrected on a surface for the hole's periodic images. Each functional takes the same structure, which r²SCAN+rVV10 in our DFT code relaxed, mostly from a learned potential's proposal. Each element's binding energies are tied to one measured line, so the functionals' agreement on their size shows little, and it's their changes between members that test them. The runs have a frozen core, and on our test molecules r²SCAN's 2p shifts of Al, Si, P and S were on average 6 to 7% larger than all-electron PySCF's, by up to 0.6 eV, and some metals' were off by as large a share or more. A small shift whose initial- and final-state parts nearly cancel can be off by a larger one. A member with unlike atoms of an element gives the sort that its note names. Unless the quantity names an element, that atom can be of another element from one member to the next, as the one that binds comes first. Outside metals each face has its own zero, its vacuum level, so a change of binding energy between faces includes that of their potentials, and spectra wouldn't show it as it stands. Members can differ in their site and coverage, and their own records have the known errors."], "members": [{"member": "H₂O", "note": "3d5/2 of Zr in C4H13N2OZr, bonded to 2 N and O, and to 2 O of the surface; its own record has a doubt; its sort is unchecked against measurements", "r²SCAN": 187.04, "HSE06": 187.06, "PBEsol": 186.72}, {"member": "NH₃", "note": "3d5/2 of Zr in C4H14N3Zr, bonded to 3 N, and to 2 O of the surface; its own record has a doubt; its sort is unchecked against measurements", "r²SCAN": 186.24, "HSE06": 186.24, "PBEsol": 185.93}], "agreement": {"margin": 0.1, "all methods": {"on_each_member's_sign": {"agree": 2, "disagree": 0}, "on_each_pair's_order": {"agree": 1, "disagree": 0}}, "HSE06 against r²SCAN": {"on_each_member's_sign": {"agree": 2, "disagree": 0}, "on_each_pair's_order": {"agree": 1, "disagree": 0}, "mean_difference": 0.01, "mean_absolute_difference_as_percent_of_the_mean_size": 0.0, "mean_absolute_difference_in_changes_between_members_as_percent_of_their_mean_size": 2.5}, "PBEsol against r²SCAN": {"on_each_member's_sign": {"agree": 2, "disagree": 0}, "on_each_pair's_order": {"agree": 1, "disagree": 0}, "mean_difference": -0.315, "mean_absolute_difference_as_percent_of_the_mean_size": 0.2, "mean_absolute_difference_in_changes_between_members_as_percent_of_their_mean_size": 1.2}}}, {"quantity": "N 1s binding energy from the clean face's vacuum level, in eV", "methods_and_checks": ["Plane-wave PAW DFT in VASP 6.6.1, as the difference of total energies with and without a core hole, corrected on a surface for the hole's periodic images. Each functional takes the same structure, which r²SCAN+rVV10 in our DFT code relaxed, mostly from a learned potential's proposal. Each element's binding energies are tied to one measured line, so the functionals' agreement on their size shows little, and it's their changes between members that test them. The runs have a frozen core, and on our test molecules r²SCAN's 2p shifts of Al, Si, P and S were on average 6 to 7% larger than all-electron PySCF's, by up to 0.6 eV, and some metals' were off by as large a share or more. A small shift whose initial- and final-state parts nearly cancel can be off by a larger one. A member with unlike atoms of an element gives the sort that its note names. Unless the quantity names an element, that atom can be of another element from one member to the next, as the one that binds comes first. Outside metals each face has its own zero, its vacuum level, so a change of binding energy between faces includes that of their potentials, and spectra wouldn't show it as it stands. Members can differ in their site and coverage, and their own records have the known errors."], "members": [{"member": "H₂O", "note": "1s of N in C4H13N2OZr, bonded to 2 C and Zr; its own record has a doubt; its sort is unchecked against measurements", "r²SCAN": 403.42, "HSE06": 403.48, "PBEsol": 403.59}, {"member": "NH₃", "note": "1s of N in C4H14N3Zr, bonded to 2 H and Zr; its own record has a doubt; its sort is unchecked against measurements", "r²SCAN": 403.32, "HSE06": 403.36, "PBEsol": 403.36}], "agreement": {"margin": 0.1, "all methods": {"on_each_member's_sign": {"agree": 2, "disagree": 0}, "on_each_pair's_order": {"agree": 0, "disagree": 0, "too_close_to_tell": 1}}, "HSE06 against r²SCAN": {"on_each_member's_sign": {"agree": 2, "disagree": 0}, "on_each_pair's_order": {"agree": 0, "disagree": 0, "too_close_to_tell": 1}, "mean_difference": 0.05, "mean_absolute_difference_as_percent_of_the_mean_size": 0.0, "mean_absolute_difference_in_changes_between_members_as_percent_of_their_mean_size": 20.0}, "PBEsol against r²SCAN": {"on_each_member's_sign": {"agree": 2, "disagree": 0}, "on_each_pair's_order": {"agree": 0, "disagree": 0, "too_close_to_tell": 1}, "mean_difference": 0.105, "mean_absolute_difference_as_percent_of_the_mean_size": 0.0, "mean_absolute_difference_in_changes_between_members_as_percent_of_their_mean_size": 130.0}}}, {"quantity": "C 1s binding energy from the clean face's vacuum level, in eV", "methods_and_checks": ["Plane-wave PAW DFT in VASP 6.6.1, as the difference of total energies with and without a core hole, corrected on a surface for the hole's periodic images. Each functional takes the same structure, which r²SCAN+rVV10 in our DFT code relaxed, mostly from a learned potential's proposal. Each element's binding energies are tied to one measured line, so the functionals' agreement on their size shows little, and it's their changes between members that test them. The runs have a frozen core, and on our test molecules r²SCAN's 2p shifts of Al, Si, P and S were on average 6 to 7% larger than all-electron PySCF's, by up to 0.6 eV, and some metals' were off by as large a share or more. A small shift whose initial- and final-state parts nearly cancel can be off by a larger one. A member with unlike atoms of an element gives the sort that its note names. Unless the quantity names an element, that atom can be of another element from one member to the next, as the one that binds comes first. Outside metals each face has its own zero, its vacuum level, so a change of binding energy between faces includes that of their potentials, and spectra wouldn't show it as it stands. Members can differ in their site and coverage, and their own records have the known errors."], "members": [{"member": "H₂O", "note": "1s of C in C4H13N2OZr, bonded to 3 H and N; the mean of 3 at 291.04 and 1 at 291.64 in r²SCAN; its own record has a doubt; its sort is unchecked against measurements", "r²SCAN": 291.19, "HSE06": 291.21, "PBEsol": 291.16}, {"member": "NH₃", "note": "1s of C in C4H14N3Zr, bonded to 3 H and N; its own record has a doubt; its sort is unchecked against measurements", "r²SCAN": 290.77, "HSE06": 290.79, "PBEsol": 290.74}], "agreement": {"margin": 0.1, "all methods": {"on_each_member's_sign": {"agree": 2, "disagree": 0}, "on_each_pair's_order": {"agree": 1, "disagree": 0}}, "HSE06 against r²SCAN": {"on_each_member's_sign": {"agree": 2, "disagree": 0}, "on_each_pair's_order": {"agree": 1, "disagree": 0}, "mean_difference": 0.02, "mean_absolute_difference_as_percent_of_the_mean_size": 0.0, "mean_absolute_difference_in_changes_between_members_as_percent_of_their_mean_size": 0.0}, "PBEsol against r²SCAN": {"on_each_member's_sign": {"agree": 2, "disagree": 0}, "on_each_pair's_order": {"agree": 1, "disagree": 0}, "mean_difference": -0.03, "mean_absolute_difference_as_percent_of_the_mean_size": 0.0, "mean_absolute_difference_in_changes_between_members_as_percent_of_their_mean_size": 0.0}}}, {"quantity": "shift from the substrate's own line, of a surface atom that the species has changed, in eV", "methods_and_checks": ["Plane-wave PAW DFT in VASP 6.6.1, as the difference of total energies with and without a core hole, corrected on a surface for the hole's periodic images. Each functional takes the same structure, which r²SCAN+rVV10 in our DFT code relaxed, mostly from a learned potential's proposal. Each element's binding energies are tied to one measured line, so the functionals' agreement on their size shows little, and it's their changes between members that test them. The runs have a frozen core, and on our test molecules r²SCAN's 2p shifts of Al, Si, P and S were on average 6 to 7% larger than all-electron PySCF's, by up to 0.6 eV, and some metals' were off by as large a share or more. A small shift whose initial- and final-state parts nearly cancel can be off by a larger one. A member with unlike atoms of an element gives the sort that its note names. Unless the quantity names an element, that atom can be of another element from one member to the next, as the one that binds comes first. Outside metals each face has its own zero, its vacuum level, so a change of binding energy between faces includes that of their potentials, and spectra wouldn't show it as it stands. Members can differ in their site and coverage, and their own records have the known errors."], "members": [{"member": "H₂O", "note": "1s of surface O bonded to Si, and to Zr of the species; its own record has a doubt; its sort is unchecked against measurements", "r²SCAN": -1.15, "HSE06": -1.15, "PBEsol": -1.08}, {"member": "NH₃", "note": "1s of surface O bonded to Si, and to Zr of the species; its own record has a doubt; its sort is unchecked against measurements", "r²SCAN": -1.69, "HSE06": -1.68, "PBEsol": -1.63}], "agreement": {"margin": 0.1, "all methods": {"on_each_member's_sign": {"agree": 2, "disagree": 0}, "on_each_pair's_order": {"agree": 1, "disagree": 0}}, "HSE06 against r²SCAN": {"on_each_member's_sign": {"agree": 2, "disagree": 0}, "on_each_pair's_order": {"agree": 1, "disagree": 0}, "mean_difference": 0.005, "mean_absolute_difference_as_percent_of_the_mean_size": 0.4, "mean_absolute_difference_in_changes_between_members_as_percent_of_their_mean_size": 1.9}, "PBEsol against r²SCAN": {"on_each_member's_sign": {"agree": 2, "disagree": 0}, "on_each_pair's_order": {"agree": 1, "disagree": 0}, "mean_difference": 0.065, "mean_absolute_difference_as_percent_of_the_mean_size": 4.6, "mean_absolute_difference_in_changes_between_members_as_percent_of_their_mean_size": 1.9}}}]}